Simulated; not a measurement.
{"formula": "SrCa2PdN", "space_group": "P4/mmm", "property": "electric field gradients and quadrupole couplings", "method": {"name": "r²SCAN", "program": "dft", "known_error": "In our tests on 74 crystals, 83 quadrupole couplings of various elements lay typically 10% from the measured ones, and within 25% four times in five, though small ones can be far off."}, "notes": ["The gradients are for atoms at rest. Vzz is the tensor's principal value of largest size. A coupling is the size of eQVzz/h, for the isotope's tabulated quadrupole moment Q (Stone, IAEA, INDC(NDS)-0833, 2021)."], "caution": "Some of these results are doubtful; see the notes after them.", "values": {"sites": {"Sr": {"Vzz_1e21_V_per_m2": -18.8, "asymmetry": 0.0, "isotope": "87Sr", "quadrupole_coupling_size_MHz": 139, "highest_NQR_line_MHz": 23.1}, "Ca": {"Vzz_1e21_V_per_m2": -11.6, "asymmetry": 0.07, "isotope": "43Ca", "quadrupole_coupling_size_MHz": 11.4, "highest_NQR_line_MHz": 2.44}, "Pd": {"Vzz_1e21_V_per_m2": null}, "N": {"Vzz_1e21_V_per_m2": 0.5, "asymmetry": 0.0, "Vzz_axis": "along c (towards a neighbouring Sr)", "isotope": "14N", "quadrupole_coupling_size_MHz": 0.246, "highest_NQR_line_MHz": 0.184}}}, "structure": {"cell": {"a": 4.757, "c": 5.2}, "sites": [["Sr", "1a", 0, 0, 0], ["Ca", "2e", 0, 0.5, 0.5], ["Pd", "1c", 0.5, 0.5, 0], ["N", "1b", 0, 0, 0.5]], "relaxed_in": "r²SCAN", "starting_structure": "a calculated one from the Alexandria database"}, "ground_state": {"method": "r²SCAN", "program": "dft", "energy_above_hull_meV_per_atom": 108, "magnetic_order": "none"}, "notes_on_the_results": {"notes": ["In 10²¹ V/m², Vzz comes out as −4.29 (asymmetry 0.00) at Pd. That isn't given as a value, since it's what is left of large parts that cancel, on which our codes have disagreed.", "By Löwdin's projections, N's p orbital along the axis of Vzz holds 1.44 electrons, and the two across it 1.45 each on average. These counts move charge from anions to cations, so they compare only between sites with like neighbours, and to about 0.03 electron. In our tests an imbalance of under 0.2 electron followed the gradient poorly.", "At Sr and Ca, a coarser mesh of k-points may change the gradient by up to a quarter, or by 0.04 × 10²¹ V/m² where it is small."]}, "run_times": {"this_property": ["r²SCAN single point with electric field gradients, 2 runs (5 atoms): 10 s (1,536 k-points) and 18 s (3,168 k-points) on 4 vCPUs (Intel Xeon).", "r²SCAN single point (5 atoms, 720 k-points): 19 s on 4 vCPUs (Intel Xeon).", "Together these used 3.1 vCPU-minutes."]}}